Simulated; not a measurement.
{"formula": "Be3Al2Si6O18", "space_group": "P6/mcc", "property": "a first look at the mean thermal expansion and, from orthorhombic up, each axis's", "method": {"name": "quasi-harmonic phonons in a learned potential, starting from the crystal as relaxed in r²SCAN", "program": "the learned potential PET-OMAD", "settings": {"potential": "PET-OMAD"}, "run_in": "PET-OMAD", "by_quantity": ["bulk modulus: PET-OMAD, Reuss's bound at 300 K, on a structure that the potential relaxed and DFT didn't", "Grüneisen parameter: PET-OMAD, quasi-harmonic to first order, on a structure that the potential relaxed and DFT didn't, at 300 K", "heat capacity: PET-OMAD, quasi-harmonic to first order, at constant pressure, on a structure that the potential relaxed and DFT didn't, at 300 K", "linear thermal expansion: PET-OMAD, quasi-harmonic to first order, on a structure that the potential relaxed and DFT didn't, at 300 K; a mean over directions", "mean linear thermal expansion: PET-OMAD, quasi-harmonic to first order, on a structure that the potential relaxed and DFT didn't; a mean over directions"], "in_general": "The potential, not DFT, relaxes the crystal, whose phonons are calculated with it pulled and pushed. Grüneisen's relation gives the expansion, at the volume of 0 K. A potential's phonons can change erratically with strain. Which axis expands most is often wrong. The potential gives the forces and stresses. Our own scripts relax the crystal and take its compliance and force constants by finite differences, phonopy interpolates those, and the scripts sum over the modes.", "caveats": ["In our test PET-OMAD ranked the axes rightly for only 11 of 22 crystals. It leaves out electrons, spins, defects, melting and other changes of phase, and any anharmonicity beyond the modes' shift with strain.", "This first-order formula was chosen here over the full quasi-harmonic one because it matched measured expansions better, and this crystal may have been among those compared."]}, "caution": "Some of these results are doubtful; see the notes after them.", "structure": {"cell": {"a": 9.215, "c": 9.212}, "sites": [["Be", "6f", 0.5, 0, 0.25], ["Al", "4c", "1/3", "2/3", 0.25], ["Si", "12l", 0.1157, 0.3881, 0], ["O", "12l", 0.0738, 0.7633, 0], ["O", "24m", 0.1453, 0.4991, 0.1454]], "relaxed_in": "r²SCAN", "starting_structure": "a measured one from the Crystallography Open Database"}, "values": {"mean_linear_thermal_expansion_at_300_K_by_a_learned_potential_in_10⁻⁶/K": -0.1, "mean_linear_thermal_expansion_from_300_to_1000_K_by_a_learned_potential_in_10⁻⁶/K": 1.6, "mean_Grüneisen_parameter_at_300_K_by_a_learned_potential": -0.02, "thermal_pressure_coefficient_at_300_K_by_a_learned_potential_in_MPa/K": -0.05, "Reuss_bulk_modulus_at_300_K_by_a_learned_potential_in_GPa": "167.4 (and 171.9 at 0 K without vibrations)", "heat_capacity_at_constant_pressure_at_300_K_by_a_learned_potential_in_J/(K·mol_of_atoms)": 15.3, "thermal_expansion_along_a_at_300_K_by_a_learned_potential_in_10⁻⁶/K": 1.1, "thermal_expansion_along_b_at_300_K_by_a_learned_potential_in_10⁻⁶/K": 1.1, "thermal_expansion_along_c_at_300_K_by_a_learned_potential_in_10⁻⁶/K": -2.4}, "notes_on_the_results": {"notes": ["Thermal expansion, quasi-harmonic to first order, in the learned potential PET-OMAD, which learned PBEsol. The potential itself relaxed the crystal, to 11.81 Å³ per atom, and every value here is for that structure, which DFT didn't relax. The phonons are on a dense mesh, with the crystal pulled and pushed a little. The axes are those of its cell in P6/mcc, with a = 9.25 and c = 9.25 Å. The values along them are very unsure: the length of our pulls alone can part two equivalent directions by 10 × 10⁻⁶/K, as it did when hcp Zr was treated as orthorhombic. In our test PET-OMAD ranked the axes rightly for only 11 of 22 crystals. It leaves out electrons, spins, defects, melting and other changes of phase, and any anharmonicity beyond the modes' shift with strain.", "At 300 K the mean linear coefficient is −0.1 × 10⁻⁶/K: 1.1 across c and −2.4 along c. The mean coefficient is −1.4 at 100 K, −1.1 at 200 K, 0.7 at 400 K, 1.3 at 500 K, 2.0 at 700 K, 2.4 at 1000 K and 2.6 at 1300 K, and averages 1.6 from 300 to 1000 K. The modes and the stiffness are kept as at 0 K, so a real crystal's coefficient usually rises further when hot.", "At 300 K the coefficient is the mean Grüneisen parameter, −0.02, times the heat capacity, 2.13 J/(K cm³), over three times the bulk modulus, 166.9 GPa by Reuss's bound, all at the volume that zero-point motion gives at 0 K. The first two multiply to the thermal pressure coefficient, by which the pressure rises at fixed volume: −0.05 MPa/K.", "The lowest third of the modes, at 222 cm⁻¹ on average and with 75% of their kinetic energy on O, have a Grüneisen parameter of −1.04, and add −2.2 × 10⁻⁶/K to the mean coefficient. For the middle third (474 cm⁻¹, 60% on O) those are 0.81 and 1.2, and for the highest (910 cm⁻¹, 52% on O) 1.35 and 0.8.", "Modes with a negative Grüneisen parameter, which stiffen as the crystal swells, take 2.3 × 10⁻⁶/K from the mean coefficient, which is more than the rest adds. They lie at 162 cm⁻¹ on average, with 80% of their kinetic energy on O.", "If the cell were held, the thermal pressure would grow by 0.15 across c and −0.38 along c, in MPa/K. The compliances that turn that into strain, at the volume of 0 K, are S₁₁ + S₁₂ = 3.35, S₁₃ = −1.46 and S₃₃ = 5.15 per TPa.", "Zero-point motion changes the static crystal's volume by +0.78%, and warming to 300 K by a further −0.08%. That takes the bulk modulus from the static crystal's 171.9 GPa to 167.4. The heat capacity at 300 K is 15.3 J/(K·mol of atoms) at constant volume, and 15.3 at constant pressure."], "on_the_method": {"caveats": ["The phonons are on a dense mesh, with the crystal pulled and pushed a little. The axes are those of its cell in P6/mcc, with a = 9.25 and c = 9.25 Å. The values along them are very unsure: the length of our pulls alone can part two equivalent directions by 10 × 10⁻⁶/K, as it did when hcp Zr was treated as orthorhombic."]}}, "run_times": {"this_calculation": ["The learned potential PET-OMAD, relaxation (58 atoms): 18 s on 4 vCPUs (AMD EPYC).", "The learned potential PET-OMAD, relaxation, and quasi-harmonic phonons in supercells (58-atom unit cell): 12 min on 16 vCPUs (AMD EPYC).", "Together these used 3.2 vCPU-hours."]}}